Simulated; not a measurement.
{"formula": "CdS", "space_group": "F-43m", "property": "band gap's change with temperature", "method": {"name": "the non-adiabatic theory of Allen, Heine and Cardona, with r²SCAN's electrons and harmonic phonons from displaced atoms in a supercell, and a learned potential's thermal expansion", "program": "VASP 6.6.1, with our DFT code for the Born charges, the electronic permittivity and the expansion's effect on the gap; UPET 0.3.1 for the learned potentials; phonopy 4.13.0 to test the phonons; and our own scripts for the force constants, the longest polar waves, Fröhlich's estimate and the expansion", "known_error": "In our tests on tetrahedral group IV, III–V and II–VI semiconductors, 12 slopes near 300 K were typically 12% off measurement, mostly too gentle, and 15 zero-point shifts 40% off (most against the values in Miglio et al., arXiv:2011.12765), mostly too large in size, but other crystals may err far more: in LiH the method missed nearly all of the gap's measured fall from 0 to 300 K."}, "notes": ["Each shift, and each change of the cell, is from the static crystal, whose atoms are at rest. A band edge's shift is positive upward in energy. The edges' wave vectors are the ground state's, and a real or warm crystal may order its valleys otherwise. Excitons, spin–orbit coupling and the phonons' anharmonicity are left out.", "The thermal expansion is by the quasi-harmonic approximation to first order, in the learned potential PET-OMAD, on a structure that the potential relaxed and DFT didn't. Its strains are put on the cell that is given, and DFT gives their effect on the gap.", "Such potentials' expansions are typically 10 to 20% off measurement, and sometimes far more.", "The phonons were calculated in one supercell, of 54 atoms and with one wave vector for its electrons, and interpolated to a mesh of 28×28×28, with a correction for longer polar waves.", "A broadening of the levels by 20 meV leaves the polar phonons' part of the slope unsure by about 20%, and usually too steep.", "The interpolation has the atoms' dipoles but not their quadrupoles, which overstates the piezoelectric coupling to sound, and can steepen the gap's fall by a few hundredths of a meV/K.", "Fröhlich's binding, αħω, is what the field of the polar phonons alone would give a carrier at its band edge, and is only for comparison. Its mass is the square of the mean of √m over directions and over the edge's bands, a polar phonon's energy from the edge.", "The gap at 300 K is the ground state's gap plus the shift, so it has that gap's error.", "The remaining notes are on the crystal's structure and ground state.", "The gap in r²SCAN is typically 20 to 30% too narrow, by our tests."], "values": {"slope_at_300_K_meV_per_K": -0.47, "zero_point_shift_meV": -96, "shift_at_300_K_meV": -196, "change_from_0_to_300_K_meV": -100, "band_gap_at_300_K_in_r²SCAN_eV": 1.35, "by_vibrations_at_a_fixed_lattice": {"slope_at_300_K_meV_per_K": -0.44, "zero_point_shift_meV": -85, "shift_at_300_K_meV": -184}, "by_thermal_expansion": {"slope_at_300_K_meV_per_K": -0.03, "zero_point_shift_meV": -10, "shift_at_300_K_meV": -12}, "valence_edge_at_a_fixed_lattice": {"at": "Γ", "slope_at_300_K_meV_per_K": 0.23, "zero_point_shift_meV": 51, "shift_at_300_K_meV": 102}, "conduction_edge_at_a_fixed_lattice": {"at": "Γ", "slope_at_300_K_meV_per_K": -0.21, "zero_point_shift_meV": -34, "shift_at_300_K_meV": -82}, "frohlich_coupling": {"hole": 1.2, "electron": 0.55}, "frohlich_binding_meV": {"hole": 45, "electron": 20}, "frohlich_mass_m_e": {"hole": 0.8, "electron": 0.15}, "mean_electronic_permittivity": 5.5, "mean_static_permittivity": 9.1, "mean_polar_phonon_meV": 36, "mean_phonon_meV": 21, "rms_displacement_along_one_axis_pm": {"S": {"0 K": 5.4, "300 K": 13.4}, "Cd": {"0 K": 4.8, "300 K": 14.8}}, "volume_change_in_a_learned_potential_percent": {"0 K": 0.44, "300 K": 0.52}}, "measured": ["The measured band gap is 2.5 eV, at an unstated temperature, taken here to be of the form with space group F-43m (quoted by Jana and Śmiga, arXiv:2611.38481, 2026).", "A measured gap includes the effects of vibrations and of spin–orbit coupling, which usually narrow it, and an optical one is lower again by the exciton's binding. Where the gap is indirect, a value that isn't said to be direct or indirect may be the lowest direct gap.", "Measured: band gap 2.42 eV (sphalerite, 298 K).", "Measured: band gap 2.4 eV (sphalerite).", "Measured: electronic permittivity 5.27 (zincblende).", "Measured on CdS (P63mc): static permittivity 10.", "Measured on CdS (wurtzite, zincblende): static permittivity 8.9 (300 K)."], "structure": {"cell": {"a": 5.878}, "sites": [["Cd", "4a", 0, 0, 0], ["S", "4c", 0.25, 0.25, 0.25]], "relaxed_in": "r²SCAN", "starting_structure": "a measured one from the Crystallography Open Database"}, "ground_state": {"method": "r²SCAN", "program": "our DFT code", "energy_above_hull_meV_per_atom": 0, "band_gap_eV": 1.54, "magnetic_order": "none"}, "notes_on_the_results": {"notes": ["A second learned potential, PET-MAD, gives its own expansion, likewise of a structure that it relaxed, which moves the gap by −9 meV at 0 K and −10 meV at 300 K, with a slope of −0.020 meV/K.", "Halving that mesh moves the shifts at 0 and 300 K by 12 and 3 meV, and the slope by 0.06 meV/K.", "In VASP's runs for the vibrations, the gap between the wave vectors of the ground state's edges is 1.52 eV before any shift."]}, "run_times": {"this_property": ["Our DFT code, r²SCAN single point, 8 runs (2 atoms): from 1 s (7×7×7 k-mesh) to 2 s (9×9×9 k-mesh) on 4 vCPUs (AMD EPYC), summing to 9 s.", "Our DFT code, r²SCAN DFPT permittivity and Born charges with their ground state (2 atoms, 7×7×7 k-mesh, 8×8×8 k-mesh for the field's response in a reduced basis): 16 s on 4 vCPUs (AMD EPYC).", "The learned potential PET-OMAD, relaxation, and quasi-harmonic phonons in supercells (2-atom unit cell): 31 s on 4 vCPUs (AMD EPYC).", "Our DFT code, r²SCAN single point with band energies, 7 runs (2 atoms, 6×6×6 k-mesh, bands at 32 k-points): 1 to 2 s each on 4 vCPUs (AMD EPYC), summing to 11 s.", "The learned potential PET-MAD, relaxation, and quasi-harmonic phonons in supercells (2-atom unit cell): 38 s on 4 vCPUs (AMD EPYC)."]}}